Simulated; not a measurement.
{"formula": "CeOSe", "space_group": "P4/nmm", "property": "Bader charges", "method": {"name": "r²SCAN, with Bader's analysis of the density", "program": "our DFT code", "known_error": "In our tests on over 100 crystals, our DFT code's and VASP's mean charges of an element differed by 0.01 e in the median, and by about 0.3 e at most, in perchlorates, where our DFT code's match a calculation with all the electrons."}, "notes": ["A Bader charge is not an oxidation state: in a salt it's usually smaller, and in an alloy it also counts how the atoms share the space.", "Our own script averages the atoms' charges, and gives any maximum of the density on a bond between two like atoms of a non-metal or metalloid to those atoms."], "caution": "The crystal's structure or ground state is in some doubt; see the notes after the results.", "structure": {"origin_choice": 2, "cell": {"a": 3.941, "c": 7.012}, "sites": [["Ce", "2c", 0.25, 0.25, 0.1801], ["O", "2a", 0.75, 0.25, 0], ["Se", "2c", 0.25, 0.25, 0.6334]], "relaxed_in": "r²SCAN", "starting_structure": "a calculated one from the Alexandria database"}, "values": {"mean_charges_e": {"Ce": 2.13, "O": -1.22, "Se": -0.91}, "mean_basin_volumes_Å3": {"Ce": 16.6, "O": 11.3, "Se": 26.5}}, "ground_state": {"method": "r²SCAN", "program": "our DFT code", "energy_above_hull_meV_per_atom": 0, "magnetic_order": "none"}, "notes_on_the_results": {"notes": ["The remaining notes are on the crystal's structure and ground state.", "In r²SCAN, a gap as narrow as this crystal's is often half the real one, or less."]}, "run_times": {"this_property": ["Our DFT code, r²SCAN single point with Bader charges (6 atoms, 384 k-points): 23 s on 4 vCPUs (Intel Xeon)."]}}